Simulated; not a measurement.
{"formula": "Y8Ni2Pd", "space_group": "C2/m", "property": "magnetic ground state among collinear orders", "method": {"name": "r²SCAN", "program": "dft", "known_error": "On metals with no moment on V to Ni or in an f shell in our tests, it told rightly whether a magnet has a net moment or is an antiferromagnet in 4 of 7, gave moments to 7 of 18 that have no magnetic order, and made weak magnets' moments several times too large. Its competing phases and elements may have used any of our builds. Put on one zero, their energies agreed within 0.13 meV per atom in nine of ten, but about one magnetic run in fifty ended in another state."}, "notes": ["The moments are spins alone, and a site's is that within a sphere whose radius is about 0.4 of its atom's shortest bond.", "A label such as Y1 counts that element's sites, in the structure's order.", "The polarisation is averaged over about 0.1 eV."], "caution": "Some of these results are doubtful; see the notes after them.", "structure": {"cell": {"a": 17.502, "b": 5.06, "c": 6.643, "beta": 107.27}, "sites": [["Y", "4i", 0.0924, 0, 0.4579], ["Y", "4i", 0.1755, 0, 0.9873], ["Y", "4i", 0.3003, 0, 0.6636], ["Y", "4i", 0.4622, 0, 0.2091], ["Ni", "4i", 0.3193, 0, 0.2763], ["Pd", "2a", 0, 0, 0]], "relaxed_in": "r²SCAN", "starting_structure": "a calculated one from the Alexandria database"}, "values": {"magnetic_order": "ferromagnetic", "kind_of_order_is_decided_in_this_method": true, "net_moment_μB_per_formula_unit": 0.88, "magnetisation_T": 0.037, "site_moments_μB": {"Y1": 0.12, "Y4": 0.05, "Pd": 0.04}, "spin_polarisation_at_fermi_level_percent": 0, "list_of_orders": [{"order": "parallel spins", "energy_meV_per_magnetic_atom": 0}, {"order": "no moments", "energy_meV_per_magnetic_atom": 13.5}]}, "ground_state": {"method": "r²SCAN", "program": "dft", "energy_above_hull_meV_per_atom": 62}, "notes_on_the_results": {"notes": ["By their coarse meshes of k-points, the list's energies can be several meV off.", "DFT often gives a metal weak moments that the real one lacks, so this one's may not be real.", "This is the lowest state found from 11 collinear starts. The list's distances and energies, per magnetic atom, are from rougher runs with fewer k-points, on the structure relaxed from parallel spins. With the two compared states relaxed and with the full k-points, the best other state lies 8.9 meV per magnetic atom higher. Most of the moment lies outside the spheres of the atoms that count as magnetic, so these energies aren't couplings between those atoms' spins. The atoms that count as magnetic here are 1/4 of the Y."]}}